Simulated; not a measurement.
{"formula": "Ba3SiO", "space_group": "Pnma", "property": "orbital make-up of the electronic states", "method": {"name": "r²SCAN+rVV10, with Löwdin's projections of the states", "program": "our DFT code", "known_error": "In our tests on 61 crystals, our DFT code and VASP agreed within 0.05 eV on a centre and 1 point on a share nine times in ten, but another choice of orbitals often changes a share by 10 to 60% of itself, and typically moves a centre by 0.1 eV, or by 0.3 for an early metal's d and 0.7 for a metal's p."}, "notes": ["Our DFT code projects the states on free atoms' orbitals, made orthogonal by Löwdin's method, and our own script averages over energy, so counts and shares are approximate.", "A shell's centre is the mean energy of the middle 80% of its filled states, over all its element's atoms, and its marks are the means around their 10% and 90% points. Its count includes its share of the bonds, so a formally empty shell has one too.", "What a shell has below the lowest energy that is counted, as in the 2s bands of N, O and F, is left out, so its count can be short.", "Energies are from the valence-band top, and states are counted down to −12 eV, or −17 for Ba 5p. A shell may have gaps between its marks, so its centre is a mean and needn't be a level. Weight in a distant band can pull a mark far out, and the centre too.", "The shares of the highest filled and the lowest empty state are means over any states that are degenerate with them. Those within 0.3 eV can differ, since a flatter band nearby can outweigh that state.", "The rest of the states lies in shells that aren't named, such as most elements' outer s, or in no orbital, as between the atoms. Most metals' empty p shells aren't projected on, so their neighbours' counts and shares take in part of that weight.", "The empty d shell of Ba is projected on for the shares, and not for the counts.", "The d shell of Ba is wide enough to take in part of the neighbours' states, so its weight in the filled states can be too high.", "These states are calculated without spin–orbit coupling, which would split Ba 5p."], "caution": "The crystal's structure or ground state is in some doubt; see the notes after the results.", "values": {"filled_shells": {"Ba 5p": {"electrons_per_atom": 5.9, "centre_eV": -13.72, "lower_mark_eV": -14.3, "upper_mark_eV": -13.3}, "Si 3p": {"electrons_per_atom": 4.2, "centre_eV": -0.79, "lower_mark_eV": -1.4, "upper_mark_eV": -0.3}, "O 2p": {"electrons_per_atom": 5.3, "centre_eV": -3.48, "lower_mark_eV": -4.0, "upper_mark_eV": -2.9}}, "shares_within_0.3_eV_of_the_valence_band_top_percent": {"Si 3p": 67, "Ba 5d": 24, "the rest": 8}, "shares_within_0.3_eV_of_the_conduction_band_bottom_percent": {"Ba 5d": 88, "Si 3p": 5, "the rest": 7}, "shares_of_the_highest_filled_state_percent": {"Si 3p": 74, "Ba 5d": 19, "O 2p": 1, "the rest": 6}, "shares_of_the_lowest_empty_state_percent": {"Ba 5d": 87, "Si 3p": 6, "the rest": 6}}, "structure": {"cell": {"a": 7.575, "b": 10.687, "c": 7.505}, "sites": [["Ba", "4c", 0.0147, 0.25, 0.0728], ["Ba", "8d", 0.2161, 0.0379, 0.7154], ["Si", "4c", 0.4698, 0.25, 0.9905], ["O", "4a", 0, 0, 0]], "relaxed_in": "r²SCAN+rVV10", "starting_structure": "a calculated one from the Materials Project"}, "ground_state": {"method": "r²SCAN+rVV10", "program": "our DFT code", "energy_above_hull_meV_per_atom": 0, "magnetic_order": "none"}, "notes_on_the_results": {"notes": ["The highest energy at which Ba 5p holds most of the states is −13.27 eV, and the next band begins 6.75 eV above that.", "The remaining notes are on the crystal's structure and ground state.", "Only estimates put some other structures of this formula higher, so one may still be lower. They rest on stored DFT results in our DFT code's r²SCAN and VASP's r²SCAN, shifted by a fit to the scale of our DFT code's r²SCAN+rVV10. Only the shift depends on structures that a learned potential relaxed.", "In r²SCAN+rVV10, a gap as narrow as this crystal's is often half the real one, or less."]}, "run_times": {"this_property": ["Our DFT code, r²SCAN+rVV10 single point with density of states, 2 runs (20 atoms, 48 k-points, 384-point k-mesh for the density of states): 37 to 68 s each on 16 vCPUs (AMD EPYC).", "Of these, the runs added for the analysis of the shells used 18 vCPU-minutes.", "Of these, the runs added for the analysis of the band edges used 9.9 vCPU-minutes."]}}